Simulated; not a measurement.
{"formula": "ZnIn2Se2S2", "space_group": "P1", "property": "point defect", "of": {"defect": "In vacancy", "site": ["In", "1a", 0.5019, 0.4864, 0.0034]}, "method": {"name": "HSE06 supercell at one k-point, with the atoms held where r²SCAN+rVV10 left them after a search in PBEsol, and corrected for its size", "program": "VASP 6.6.1, with our DFT code for the band gap and the permittivities, and pydefect 0.10.1 for the correction", "known_error": "This sort of defect wasn't checked systematically, but donors' levels deeper than 0.1 eV were 0.3 eV from measured ones on average, and anion vacancies' 0.5 eV; it binds localised holes less deeply than our study in r²SCAN, by up to 2 eV in the widest gaps."}, "notes": ["Charges from +3 to −3 were calculated, in a supercell of 49 atoms whose images lie 10.5 Å apart. There, at one mean-value k-point, away from Γ, VASP relaxed 52 defect structures with PBEsol, and then, with r²SCAN+rVV10, the best at each charge that the defect held. A relaxation stops, often at its first step in the second functional, once it is predicted to gain under 4 meV more in the first or 8 meV in the second, and that gain is counted. One that runs out of steps may have up to 50 meV left. The size correction (after Kumagai and Oba) uses a static permittivity of 9.3 to 10.2 by axis. Of two sites it is on the one that is lowest at a charge of −3, by 0.07 eV in PBEsol. Its other charges were started only there, and on another site its levels may differ.", "The remaining notes are on the crystal's structure and ground state.", "The gap in r²SCAN+rVV10 is typically 20 to 30% too narrow, by our tests."], "caution": "Some of these results are doubtful; see the notes after them.", "values": {"host_band_gap_eV": 2.18, "stable_charges": [3, 1, -1, -2, -3], "further_charges_may_be_stable": true, "transition_levels": [{"charges": "+3/+1", "above_valence_band_eV": 0.31, "below_conduction_band_eV": 1.87}, {"charges": "+1/-1", "above_valence_band_eV": 1.14, "below_conduction_band_eV": 1.04}, {"charges": "-1/-2", "above_valence_band_eV": 1.52, "below_conduction_band_eV": 0.66}, {"charges": "-2/-3", "above_valence_band_eV": null, "below_conduction_band_eV": null}]}, "structure": {"cell": {"a": 5.554, "b": 5.603, "c": 6.878, "alpha": 113.34, "beta": 113.83, "gamma": 89.97}, "sites": [["Zn", "1a", 0, 0, 0], ["In", "1a", 0.5019, 0.4864, 0.0034], ["In", "1a", 0.7421, 0.2404, 0.5018], ["Se", "1a", 0.1322, 0.6447, 0.7328], ["Se", "1a", 0.9236, 0.8591, 0.2698], ["S", "1a", 0.3499, 0.3689, 0.2528], ["S", "1a", 0.6189, 0.0925, 0.7507]], "relaxed_in": "r²SCAN+rVV10", "starting_structure": "a calculated one from the Open Quantum Materials Database"}, "ground_state": {"method": "r²SCAN+rVV10", "program": "our DFT code", "energy_above_hull_meV_per_atom": 18, "magnetic_order": "none"}, "notes_on_the_results": {"notes": ["VASP then ran HSE06 on eight of the defect's structures and on the perfect cell, with the atoms held. Those are the states that were stable in r²SCAN or might become so, and the hybrid hasn't tested any other charge. The valence-band top is the perfect cell's highest level, moved by r²SCAN's step from its k-point to the true top, and the gap of 2.2 eV is HSE06's by our DFT code.", "A hybrid can put a charge's structures and spins in another order than r²SCAN+rVV10 does, and tends to favour bonds between anions. So any other one that r²SCAN+rVV10 had relaxed was to be repeated too, if by r²SCAN+rVV10's differences of energy it would come within 0.2 eV of being stable in HSE06, or within 0.8 eV where it has more such bonds than r²SCAN+rVV10's choice. That added three runs, at a charge of +3, +1 and 0, but none of them changes the stable states.", "As the Fermi level rises through the gap, the defect's charge goes from +3 to +1, then −1, then −2, then −3. (+3/+1) lies 0.31 eV above the valence-band top and 1.87 eV below the conduction-band bottom. It takes more than one electron at once, but there the charge +2 lies 0.08 eV higher, so near that a negative U isn't shown. (+1/−1) lies 1.14 eV above the valence-band top and 1.04 eV below the conduction-band bottom. It takes more than one electron at once (negative U), and there the charge 0 lies 0.50 eV higher. (−1/−2) lies 1.52 eV above the valence-band top and 0.66 eV below the conduction-band bottom.", "At a charge of −3, its 2 nearest S (at first 2.48 Å away) move about 0.1 Å inwards, and its 2 nearest Se (at first 2.59 Å away) move about 0.2 Å inwards. At a charge of −2, with one unpaired electron and 87% of the atoms' spin on two Se, its 2 nearest S (at first 2.48 Å away) move about 0.1 Å inwards, and its 2 nearest Se (at first 2.59 Å away) move by 0.2 to 0.7 Å inwards. At a charge of −1, one Se atom nearby moves 1.3 Å towards the site, and then has 1 Se at 2.48 Å, 1 Zn at 2.66 Å and 1 In at 2.70 Å. At a charge of +1, one Se atom nearby moves 3.2 Å, into the empty site, and then has 2 S at 2.30 Å and 1 Se at 2.91 Å. At a charge of +3, one S atom nearby moves 2.0 Å towards the site, and then has 1 S at 2.09 Å and 1 Se at 2.18 Å, and 4 atoms have between them formed 1 S–S bond of 2.09 Å, 1 S–Se bond of 2.18 Å and 1 Se–Se bond of 2.39 Å.", "At a charge of +3 at least one starting structure didn't settle, or rearranged the whole cell, and is left out. At a charge of −1 or above, the vacancy's holes can bond the anions around it in many ways. So further starting structures brought those anions together, or moved one towards the empty site. The most promising new structures, if any, were also relaxed in r²SCAN+rVV10, and count where it finds them clearly lower. A still lower one isn't ruled out. That near the conduction-band bottom, and at so high a charge, (−2/−3) may not lie in the gap at all, given the error of the correction for the cell's size.", "At a charge of +1 it has in effect become Se on In's site beside a vacancy of Se. No barrier to that change was calculated, so a plain vacancy may persist, with other levels. Only the nearest neighbours are listed, so longer bonds may be left out.", "Separate calculations, on this crystal or similar ones, suggest that, at a charge of −2 or −3, the vacancy may have a lower structure than this search found, in which an atom of another element has left its own site for the empty one. So the values that this is estimated to change most aren't given, and others may be off by some tenths of an eV. The other values and notes are for the structures that were found, which may persist behind a barrier that wasn't calculated."]}, "run_times": {"this_property": ["Our DFT code, r²SCAN single point (7 atoms, 4×4×4 k-mesh): 13 s on 4 vCPUs (AMD EPYC).", "Our DFT code, r²SCAN single point (7 atoms, 294 k-points): 16 s on 16 vCPUs (AMD EPYC).", "Our DFT code, r²SCAN single point with band energies (7 atoms, 4×4×4 k-mesh, bands at 202 k-points): 14 s on 16 vCPUs (AMD EPYC).", "Our DFT code, r²SCAN single point with band energies (7 atoms, 4×4×4 k-mesh, bands at 7 k-points): 12 s on 4 vCPUs (AMD EPYC).", "Our DFT code, HSE06 single point (7 atoms, 4×4×4 k-mesh): 50 s on 16 vCPUs (AMD EPYC).", "Our DFT code, r²SCAN single point with band energies (7 atoms, 150 k-points, bands at 4 k-points): 27 s on 4 vCPUs (Intel Xeon).", "Our DFT code, r²SCAN DFPT Γ-point phonons, permittivity and Born charges with their ground state (7 atoms, 96 k-points, 294-point k-mesh for the density and further k-points of its own for the field's response): 85 s on 16 vCPUs (AMD EPYC).", "pydefect, finite-size charge corrections, 76 runs: 1 to 4 s each on 4 vCPUs, summing to 3.0 min.", "Its runs, timed or not, include those on the perfect crystal, and the semilocal search for the defect's structures."]}}